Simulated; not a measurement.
{"formula": "SrCuScS3", "space_group": "Cmcm", "property": "electric field gradients and quadrupole couplings", "method": {"name": "r²SCAN", "program": "dft", "known_error": "In our tests on 74 crystals, 83 quadrupole couplings of various elements lay typically 10% from the measured ones, and within 25% four times in five, though small ones can be far off."}, "notes": ["The gradients are for atoms at rest. Vzz is the tensor's principal value of largest size. A coupling is the size of eQVzz/h, for the isotope's tabulated quadrupole moment Q (Stone, IAEA, INDC(NDS)-0833, 2021). A site's number counts its element's sites in the structure's order.", "The remaining notes are on the crystal's structure and ground state.", "r²SCAN puts Cu's and Ag's filled d levels too high, so such a compound's gap is typically 0.6 to 1.1 eV too narrow, and can close."], "caution": "Some of these results are doubtful; see the notes after them.", "values": {"sites": {"Sr": {"Vzz_1e21_V_per_m2": 1.55, "asymmetry": 0.08, "isotope": "87Sr", "quadrupole_coupling_size_MHz": 11.4, "highest_NQR_line_MHz": 1.9}, "Cu": {"Vzz_1e21_V_per_m2": 0.88, "asymmetry": 0.82, "Vzz_axis": "along a", "isotope": "63Cu", "quadrupole_coupling_size_MHz": 4.68, "highest_NQR_line_MHz": 2.59}, "Sc": {"Vzz_1e21_V_per_m2": 0.76, "asymmetry": 0.13, "isotope": "45Sc", "quadrupole_coupling_size_MHz": 4.05, "highest_NQR_line_MHz": 0.867}, "S1": {"Vzz_1e21_V_per_m2": -2.39, "asymmetry": 0.96, "isotope": "33S", "quadrupole_coupling_size_MHz": 4.02, "highest_NQR_line_MHz": 2.3}, "S2": {"Vzz_1e21_V_per_m2": 3.12, "asymmetry": 0.3, "isotope": "33S", "quadrupole_coupling_size_MHz": 5.24, "highest_NQR_line_MHz": 2.66}}}, "structure": {"cell": {"a": 3.827, "b": 12.907, "c": 9.745}, "sites": [["Sr", "4c", 0, 0.2522, 0.25], ["Cu", "4c", 0, 0.5292, 0.25], ["Sc", "4a", 0, 0, 0], ["S", "4c", 0, 0.9276, 0.25], ["S", "8f", 0, 0.3679, 0.5587]], "relaxed_in": "r²SCAN", "starting_structure": "a calculated one from the Open Quantum Materials Database"}, "ground_state": {"method": "r²SCAN", "program": "dft", "energy_above_hull_meV_per_atom": 0, "magnetic_order": "none"}, "notes_on_the_results": {"notes": ["By Löwdin's projections, Cu's d orbitals hold 9.75 electrons, and dxy + dx²−y² − (dxz + dyz)/2 − dz² is −0.01, with z along the axis of Vzz. These counts move charge from anions to cations, so they compare only between sites with like neighbours, and to about 0.03 electron. A positive imbalance makes Vzz more positive, but uneven p orbitals, which aren't counted, often outweigh it.", "Where the asymmetry is near 1, Vzz's sign and axis say little.", "The remaining notes are on the crystal's structure and ground state.", "The crystal's relaxation began in space group Pnma with 24 atoms in the primitive cell, and ended within 0.03 Å of the higher symmetry of space group Cmcm."]}, "run_times": {"this_property": ["r²SCAN single point with electric field gradients (12 atoms, 160 k-points): 17 s on 4 vCPUs (AMD EPYC).", "r²SCAN single point (12 atoms, 160 k-points): 22 s on 4 vCPUs (AMD EPYC).", "Together these used 2.6 vCPU-minutes."]}}